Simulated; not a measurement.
{"formula": "BaAl", "space_group": "P6_3/mmc", "property": "optical response and colour of a metal", "method": {"name": "r²SCAN+rVV10", "program": "dft", "known_error": "In our tests on 21 metals, its reflectance near 633 nm missed the measured one by 4 percentage points in the median, but by 19 to 28 in copper, TiN and AuAl₂, and in an earlier test by 38 in VN."}, "notes": ["The spectrum is that of independent particles, without local fields or spin–orbit coupling. The free electrons' damping isn't calculated, but taken as 0.1 eV. The transitions between bands are smeared by 0.1 eV, and their lifetimes, which would smooth peaks and dips, are left out.", "A reflectance is a flat surface's at normal incidence, and the colour is that of its mirror reflection in daylight. They and ε are means over polarisations. The film is free-standing and has that mean ε, and the sunlight is AM1.5G. The sphere is far smaller than the wavelength, and a value for a range is a mean over photon energy.", "Local fields would change ε most for light polarised perpendicular to its layers.", "The lowest plasmon is taken as the first energy at which ε₁ rises through zero with an ε₂ under 2, or under 5 if that zero is sharp. The strongest peak of energy loss can lie far higher. Over 8 eV ε₁ often grazes zero, so the plasmon can be many eV wide, and another zero could have counted. Its energy hasn't been tested against measurement."], "structure": {"cell": {"a": 4.57, "c": 18.5}, "sites": [["Ba", "4f", "1/3", "2/3", 0.6183], ["Al", "2b", 0, 0, 0.25], ["Al", "2c", "1/3", "2/3", 0.25]], "relaxed_in": "r²SCAN+rVV10", "starting_structure": "a calculated one from the Alexandria database"}, "values": {"unscreened_plasma_energy_of_free_electrons_eV": 1.56, "least_unscreened_plasma_energy_over_polarisations_eV": 1.47, "polarisation_of_plasmon_and_onset": "none, as they are those of the mean ε", "lowest_plasmon_eV": 9.13, "interband_onset_eV": null, "reflectance_percent": {"450 nm": 41, "550 nm": 46, "633 nm": 46, "650 nm": 46}, "permittivity_at_633_nm": {"ε1": -2.3, "ε2": 14}, "interband_ε2": {"0.5 eV": 34, "0.75 eV": 23, "1 eV": 18, "1.25 eV": 20, "1.5 eV": 15, "2 eV": 13, "3 eV": 5.4, "5 eV": 3.6}, "plasmonic_quality_−ε1/ε2_at_633_nm": 0.17, "colour_CIELAB": {"L*": 73, "a*": -2, "b*": 5, "C*": 6}, "sunlight_absorbed_by_an_opaque_piece_percent": 53, "daylight_through_a_10_nm_film_percent": 42, "width_of_hyperbolic_range_eV": 0.0, "absorption_of_a_small_sphere_in_water_um2_per_um3": {"400 to 700 nm": 28, "700 to 1350 nm": 8.8}, "mean_interband_ε2_from_800_to_2500_nm": 21}, "ground_state": {"method": "r²SCAN+rVV10", "program": "dft", "energy_above_hull_meV_per_atom": 28, "magnetic_order": "none"}, "notes_on_the_results": {"notes": ["The free electrons' plasma energy is 1.56 eV (1.6 across c and 1.5 along c). The mean ε₁ first rises through zero at 0.55 eV, but with an ε₂ of 32 that is too damped to count as a plasmon. The lowest zero that is sharp, or has little loss, is the plasmon at 9.13 eV.", "Up to 8 eV, the mean ε₂ of the transitions between bands has a local peak of 8.6 at 3.8 eV. It is already over 1 at 0.3 eV, the lowest energy that is looked at, so no onset is given. A clear window, in which it stays under 1 just above the plasmon, is looked for only where the plasmon lies under 5 eV.", "At 633 nm, by axis, ε is −4.0 + 18i across c and 1.1 + 4.7i along c. Depending on the polarisation, it reflects 57% across c and 26% along c, a contrast of 31 points.", "Between 0.5 and 5 eV, a small sphere of it in water absorbs with its most prominent peak at 2.91 eV, where its cross-section for each volume is 45 μm² per μm³ and ε is −1.8 + 5.1i for the polarisation that absorbs most. By 5 eV that cross-section has risen further, to 138. The sphere's plasmon needs ε₁ near −3.5 and a small ε₂.", "From 1.88 eV to 3.29 eV, ε₁ is negative for one polarisation and positive for another, and that is the widest of several such stretches. But to count as hyperbolic it has to be larger in size than ε₂ in both, and no such range is 0.05 eV wide. Within that stretch it comes nearest at 2.44 eV, where ε is −4.6 + 8.1i across c and 4.3 + 6.6i along c."]}, "run_times": {"this_property": ["r²SCAN+rVV10 single point with independent-particle optics (8 atoms, 300 k-points, 108 empty bands, k·p interpolation between the k-points): 28 min on 4 vCPUs (AMD EPYC)."]}}